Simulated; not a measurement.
{"material": "amorphous As₂₈Ge₁₇Se₅₅", "family": "infrared chalcogenide glasses", "design": {"base": "Se", "second": "Ge", "second_percent": 17, "third": "As", "third_percent": 28, "fourth": null, "fourth_percent": 0}, "nominal_atomic_percent": {"As": 28.0, "Ge": 17.0, "Se": 55.0}, "method": "One cell of this glass, which learned potentials quenched from the melt and DFT then relaxed. One cell's values scatter about the glass's. The melts were cooled under a load, which was chosen to bring six trial glasses near their measured densities. So fast a quench leaves more disorder than a real glass has, and the composition may really crystallise or unmix. VASP then calculated the cells in r²SCAN+rVV10 at one k-point, without spin. A learned potential proposes how the ions follow a strain or a field, and directions in which it slides are pinned. That can leave one cell's modulus a fifth too high. The moduli are Voigt's averages, an upper bound. Neighbours are counted within 0.4 Å of the sum of their covalent radii but not across four-membered rings, and their means are over the atoms. The mean bond length averages each kind of bond's median. The formation energy is from the elements' crystals and molecules, with no correction. The electrons' responses are plain r²SCAN's. The spectrum is of independent electrons on a finer mesh, with the empty bands raised by HSE06's shift. Tauc's line is fitted where α is 100,000 to 400,000 per cm. The index is at 1550 nm, from that spectrum alone. The index leaves out the defects' absorption, below the Tauc gap or under 0.25 eV in r²SCAN. A nearly gapless cell's index can be a fifth from the others'.", "check_against_measurements": {"summary": "Against measurements on chalcogenide films and glasses, this method's mean error, and its root-mean-square error in a change, were: density 3% low and 4% (32 cases, and 1 with no value); Young's modulus 14% low and 20% (32 cases); index 7% high and 11% (18 cases); dielectric constant κ 4% high and 24% (8 cases, and 2 with no value); Tauc gap 22% low and 29% (27 cases). Over amorphous materials of all sorts, they were 1% high and 2% for 50 bond lengths, and 1% high and 13% for 53 coordination numbers. Between like materials the Tauc gap did no better than predicting no change. There were too few cases to judge dielectric constant κ. No formation energy or thermal conductivity was compared.", "properties": {"density": {"bar": "met", "least_change_taken_as_resolved": "10%"}, "Young's modulus": {"bar": "missed, with an error in a change of 20%, against a bar of 13% and 44% for predicting no change", "least_change_taken_as_resolved": "22%"}, "refractive index": {"bar": "missed, with an error in a change of 11%, against a bar of 3.5% and 22% for predicting no change", "least_change_taken_as_resolved": "13%"}, "mean bond length": {"bar": "missed, with an error in a change of 2.7% among films, against a bar of 2% and 22% for predicting no change", "least_change_taken_as_resolved": "4%"}, "mean coordination number": {"bar": "missed, with an error in a change of 13% (15% among films), against a bar of 10% and 69% for predicting no change", "least_change_taken_as_resolved": "17%"}}, "failed": {"Tauc gap, between like materials": "an error in a change of 29%, against a bar of 9% and 24% for predicting no change"}}, "atoms_in_the_cell": {"As": 28, "Ge": 17, "Se": 55}, "density_g_per_cm3": 4.244, "youngs_modulus_gpa": 15.315, "mean_coordination": 2.62, "mean_bond_length_angstrom": 2.415, "formation_energy_ev_per_atom": -0.096, "static_dielectric_constant": 9.28, "refractive_index": 2.704, "tauc_gap_ev": 1.496, "bulk_modulus_gpa": 12.256, "shear_modulus_gpa": 5.928, "electronic_dielectric_constant": 7.082, "hse06_gap_between_levels_at_gamma_ev": 0.611, "failures": [], "structure_from_the_learned_potential": {"cubic_cell_side_angstrom": 14.382, "positions_angstrom": {"As": [[2.183, 2.716, 7.966], [11.599, 1.633, 5.234], [0.518, 3.846, 13.099], [3.253, 11.775, 9.399], [3.148, 0.372, 14.137], [8.807, 13.213, 9.477], [5.571, 11.977, 6.507], [7.473, 0.689, 8.528], [3.911, 2.588, 0.587], [8.98, 2.665, 8.555], [11.162, 12.09, 11.421], [4.061, 11.442, 4.567], [3.413, 13.445, 1.877], [5.27, 10.086, 2.599], [7.016, 3.665, 7.345], [13.25, 2.223, 14.331], [13.04, 7.056, 4.412], [13.044, 2.967, 10.043], [10.977, 1.931, 2.841], [12.705, 7.035, 12.382], [1.8, 4.297, 6.025], [7.635, 10.922, 2.349], [14.197, 10.603, 12.321], [0.925, 3.89, 9.752], [2.949, 10.146, 11.295], [8.228, 8.809, 3.545], [8.146, 9.701, 0.232], [6.005, 5.987, 9.848]], "Ge": [[6.238, 4.253, 2.714], [2.782, 13.529, 5.29], [11.778, 13.994, 0.268], [0.138, 8.908, 3.766], [2.669, 9.591, 5.411], [4.859, 13.974, 11.03], [6.56, 1.35, 3.187], [9.346, 11.33, 6.569], [11.676, 8.525, 5.876], [12.664, 8.289, 0.973], [10.07, 8.252, 8.413], [5.697, 8.139, 12.403], [8.508, 3.574, 5.371], [5.127, 5.544, 13.861], [10.461, 5.117, 10.657], [0.336, 1.327, 7.136], [3.061, 6.644, 7.571]], "Se": [[5.907, 8.602, 4.333], [12.283, 9.049, 8.137], [11.255, 8.631, 13.491], [5.766, 13.591, 2.551], [1.805, 3.785, 0.716], [3.592, 5.661, 9.63], [11.417, 5.018, 12.841], [5.237, 13.881, 13.381], [13.047, 3.087, 2.128], [0.828, 9.243, 10.579], [4.858, 3.4, 12.935], [8.708, 3.514, 10.795], [1.973, 11.392, 13.095], [13.481, 12.533, 11.028], [12.919, 1.036, 8.658], [4.735, 14.266, 6.481], [2.37, 8.062, 3.602], [5.956, 10.128, 13.621], [10.396, 13.146, 7.66], [8.369, 9.915, 8.211], [2.6, 13.91, 10.313], [6.138, 1.47, 10.365], [11.458, 7.062, 2.63], [11.278, 13.928, 2.553], [2.135, 0.421, 3.377], [3.651, 8.935, 7.494], [3.617, 7.162, 13.019], [7.954, 5.354, 3.88], [10.282, 14.304, 11.02], [8.118, 7.624, 1.447], [7.579, 12.207, 5.194], [14.127, 0.003, 14.359], [13.673, 10.194, 1.949], [10.967, 11.966, 13.847], [4.013, 5.32, 5.885], [9.884, 7.031, 6.399], [9.608, 7.368, 10.565], [5.614, 11.99, 9.985], [7.192, 6.382, 13.043], [10.85, 3.894, 5.659], [10.906, 10.593, 4.902], [0.418, 10.34, 5.635], [1.62, 2.401, 11.59], [5.978, 8.403, 10.066], [0.767, 6.208, 7.144], [7.017, 6.056, 7.669], [4.774, 5.838, 1.792], [14.297, 6.979, 14.2], [0.921, 13.416, 6.772], [11.03, 1.642, 13.616], [13.907, 2.26, 5.085], [7.271, 2.627, 1.311], [8.334, 1.228, 4.788], [4.967, 2.819, 4.125], [12.016, 4.852, 8.921]]}}, "structure_relaxed_by_dft": {"cubic_cell_side_angstrom": 14.428, "positions_angstrom": {"As": [[2.166, 2.722, 8.094], [11.583, 1.768, 5.413], [0.557, 3.9, 13.113], [3.219, 11.833, 9.191], [3.054, 0.358, 14.122], [8.801, 13.325, 9.585], [5.545, 11.917, 6.251], [7.478, 0.715, 8.532], [3.878, 2.546, 0.565], [8.986, 2.706, 8.577], [10.982, 12.111, 11.66], [4.335, 11.316, 4.123], [3.429, 13.444, 1.82], [5.766, 9.577, 2.983], [6.965, 3.668, 7.412], [13.223, 2.29, 14.419], [13.102, 7.093, 4.514], [13.074, 3.104, 10.182], [11.218, 1.886, 2.942], [12.675, 7.091, 12.366], [1.859, 4.267, 6.082], [7.857, 10.855, 2.37], [14.227, 10.542, 12.311], [0.931, 3.992, 9.807], [2.94, 10.185, 11.128], [8.788, 8.789, 3.491], [8.125, 9.599, 0.21], [6.022, 6.074, 9.899]], "Ge": [[6.15, 4.218, 2.731], [2.53, 13.166, 5.31], [11.762, 14.056, 0.399], [0.188, 8.877, 3.773], [2.906, 9.58, 5.101], [4.777, 14.048, 10.925], [6.56, 1.282, 3.133], [9.369, 11.451, 6.64], [11.711, 8.63, 5.895], [12.707, 8.25, 0.983], [10.096, 8.347, 8.443], [5.65, 8.244, 12.451], [8.372, 3.574, 5.362], [5.077, 5.591, 13.902], [10.443, 5.184, 10.649], [0.229, 1.419, 7.305], [3.176, 6.724, 7.479]], "Se": [[6.84, 8.683, 4.935], [12.337, 9.075, 8.171], [11.26, 8.646, 13.574], [5.886, 13.613, 2.328], [1.826, 3.865, 0.668], [3.623, 5.816, 9.604], [11.419, 5.063, 12.816], [5.148, 14.01, 13.297], [13.43, 2.749, 2.339], [0.788, 9.302, 10.464], [4.881, 3.425, 12.995], [8.689, 3.584, 10.805], [1.958, 11.454, 12.916], [13.302, 12.453, 11.138], [12.94, 1.117, 8.922], [4.593, 14.134, 6.355], [2.344, 7.933, 3.438], [5.897, 10.152, 13.798], [10.421, 13.241, 7.791], [8.403, 10.021, 8.284], [2.534, 13.94, 10.15], [6.094, 1.504, 10.33], [11.664, 6.858, 2.622], [11.542, 13.921, 2.743], [2.13, 0.261, 3.32], [3.901, 8.942, 7.227], [3.57, 7.206, 13.038], [7.767, 5.39, 3.96], [10.224, 14.363, 11.213], [8.071, 7.559, 1.5], [7.687, 12.413, 5.233], [14.013, 0.044, 14.118], [13.667, 10.152, 1.99], [10.823, 12.056, 14.095], [4.078, 5.251, 5.876], [9.868, 7.162, 6.396], [9.641, 7.453, 10.6], [5.568, 12.081, 9.848], [7.137, 6.463, 13.097], [10.701, 3.996, 5.669], [11.005, 10.752, 5.013], [0.677, 10.38, 5.53], [1.681, 2.48, 11.615], [6.016, 8.506, 10.111], [0.869, 6.241, 7.098], [7.086, 6.067, 7.731], [4.675, 5.794, 1.794], [14.315, 7.012, 14.155], [0.563, 13.622, 6.736], [10.912, 1.714, 13.99], [13.797, 2.718, 5.454], [7.273, 2.669, 1.321], [8.34, 1.243, 4.755], [4.923, 2.689, 4.101], [12.007, 4.878, 8.92]]}}, "run_times": ["melt and quench on a learned NEP in LAMMPS, and an anneal on PET-MAD-S 1.6, 6 runs (100 atoms): 1,103 to 1,151 s each on 4 vCPUs (AMD EPYC).", "r²SCAN+rVV10 relaxation in VASP, 6 runs (100 atoms): 628 to 1,268 s each on 16 vCPUs (AMD EPYC, Intel Xeon).", "r²SCAN response to a field in VASP, 4 runs (100 atoms): 1,209 to 2,329 s each on 16 vCPUs (AMD EPYC, Intel Xeon).", "r²SCAN+rVV10 force constants in VASP, 4 runs (100 atoms): 415 to 793 s each on 16 vCPUs (AMD EPYC, Intel Xeon).", "r²SCAN+rVV10 elastic constants in VASP, 6 runs (100 atoms): 778 to 972 s each on 16 vCPUs (AMD EPYC, Intel Xeon).", "HSE06 levels in VASP, 4 runs (100 atoms): 146 to 194 s each on 16 vCPUs (AMD EPYC, Intel Xeon).", "r²SCAN optical spectrum in VASP, 4 runs (100 atoms): 339 to 543 s each on 16 vCPUs (AMD EPYC, Intel Xeon)."]}